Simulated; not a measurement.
{"formula": "La2Pd2GeSb", "space_group": "P-6m2", "property": "relaxed structure and formation energy", "method": {"name": "r²SCAN", "program": "dft", "known_error": "On alloys and other crystals with few anions or none in our tests, it missed measured formation enthalpies by 0.05 eV per atom and volumes by 1.5% on average. Its competing phases and elements may have used any of our builds. Put on one zero, their energies agreed within 0.13 meV per atom in nine of ten, but about one magnetic run in fifty ended in another state."}, "notes": ["A learned potential took the relaxation's first steps, and DFT finished it. No distortion of lower symmetry was looked for, except any that an order of spins or orbitals brings, so the crystal may be unstable against one.", "The values with spin–orbit coupling rest on a further run, with no atom moved. All the others leave it out.", "The hull is built from a list of measured and predicted phases of these elements, in the same method. Most of those were relaxed by a learned potential and then loosely by DFT, which in a few left the potential's cell as it was.", "In our tests the cohesive energies of 22 transition metals missed by 0.4 eV per atom on average, and a compound carries its elements' errors in proportion.", "The states at the Fermi level are averaged over about 0.1 eV.", "A label such as Pd1 counts that element's sites, in the structure's order.", "Our list of phases has no other structure of this formula, so none was compared."], "structure": {"cell": {"a": 4.479, "c": 8.471}, "sites": [["La", "2g", 0, 0, 0.2632], ["Pd", "1c", "1/3", "2/3", 0], ["Pd", "1f", "2/3", "1/3", 0.5], ["Ge", "1d", "1/3", "2/3", 0.5], ["Sb", "1e", "2/3", "1/3", 0]], "relaxed_in": "r²SCAN", "before_relaxation": {"source": "a calculated one from the Open Quantum Materials Database", "space_group": "P-6m2", "cell": {"a": 4.521, "c": 8.348}, "sites": [["La", "2g", 0, 0, 0.2616], ["Pd", "1c", "1/3", "2/3", 0], ["Pd", "1f", "2/3", "1/3", 0.5], ["Ge", "1d", "1/3", "2/3", 0.5], ["Sb", "1e", "2/3", "1/3", 0]]}}, "values": {"formation_energy_eV_per_atom": -1.12, "energy_above_hull_meV_per_atom": 24, "cohesive_energy_eV_per_atom": 4.87, "band_gap_eV": 0.0, "states_at_fermi_level_per_eV_per_atom": 0.48, "unenhanced_sommerfeld_coefficient_mJ_per_K2_per_mol_of_atoms": 1.13, "density_g_per_cm3": 7.73, "volume_Å3_per_atom": 24.53, "magnetic_order": "none", "formation_energy_with_spin_orbit_eV_per_atom": -1.119, "band_gap_with_spin_orbit_eV": 0.0, "states_at_fermi_level_with_spin_orbit_per_eV_per_atom": 0.47, "dimensions_of_bonding": 3, "is_polar": false, "nearest_neighbours_Å": {"Pd–Ge": 2.59, "Pd–Sb": 2.59, "La–Pd": 3.27}, "neighbours": {"La": "6 Pd (3 at 3.27 and 3 at 3.41 Å), 3 Ge at 3.27 Å, 3 Sb at 3.41 Å and 1 La at 4.01 Å", "Pd1": "3 Sb at 2.59 Å and 6 La at 3.41 Å", "Pd2": "3 Ge at 2.59 Å and 6 La at 3.27 Å", "Ge": "3 Pd at 2.59 Å and 6 La at 3.27 Å", "Sb": "3 Pd at 2.59 Å and 6 La at 3.41 Å"}, "lowest_mixture_of_other_formulas": [{"formula": "LaPdGe", "space_group": "Pnma", "share_of_atoms": 0.5, "formation_energy_eV_per_atom": -1.019, "structure_is_by_analogy": true}, {"formula": "LaPdSb", "space_group": "P6_3/mmc", "share_of_atoms": 0.5, "formation_energy_eV_per_atom": -1.268, "structure_is_from": "the Materials Project"}], "energy_above_that_mixture_meV_per_atom": 24}, "notes_on_the_results": {"notes": ["The formation energy is relative to double hcp La, fcc Pd (ferromagnetic in r²SCAN, unlike the real metal; the moments lower that metal by about 10 meV per Pd atom), diamond Ge and rhombohedral Sb.", "No lower state came from starting with parallel spins. The first, coarse run had moments, which died in the relaxation."]}, "run_times": {"relaxation_and_ground_state": ["The learned potential PET-MAD, first guess at the structure, which DFT may not use (6 atoms): 11 s on 4 vCPUs (AMD EPYC).", "r²SCAN single point, 5 runs (6 atoms): from 9 s (320 k-points, light settings) to 16 s (726 k-points) on 4 vCPUs (AMD EPYC), summing to 60 s.", "r²SCAN relaxation, 2 runs (6 atoms, 320 k-points, spin-polarised, 5 steps): 12 to 18 s each on 16 vCPUs (AMD EPYC).", "r²SCAN single point with band energies (6 atoms, 405 k-points, bands at 147 k-points): 29 s on 4 vCPUs (AMD EPYC).", "r²SCAN single point with density of states (6 atoms, 196 k-points, 1,568-point k-mesh for the density of states): 15 s on 4 vCPUs (AMD EPYC).", "r²SCAN+SOC single point with density of states (6 atoms, 196 k-points, 1,568-point k-mesh for the density of states): 17 s on 16 vCPUs (AMD EPYC).", "Together these used 20 vCPU-minutes."]}}